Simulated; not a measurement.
{"formula": "CdAs2", "space_group": "I4_122", "property": "point defect", "of": {"defect": "O on As's site"}, "method": {"name": "DD-RSH-CAM supercell at one k-point, with the atoms held where r²SCAN+rVV10 left them after a search in PBEsol, and corrected for its size", "program": "VASP 6.6.1, with our DFT code for the band gap and the permittivities, and pydefect 0.10.1 for the correction", "known_error": "Seventeen donors' levels were 0.19 eV from measured ones on average, but the six deeper than 0.1 eV were 0.4 off and the worst 1.7."}, "notes": ["Charges from +1 to −1 were calculated, in a supercell of 48 atoms whose images lie 11.3 Å apart. There, at one mean-value k-point, away from Γ, VASP relaxed ten defect structures with PBEsol, and then, with r²SCAN+rVV10, the best at each charge that the defect held. A relaxation stops, often at its first step in the second functional, once it is predicted to gain under 4 meV more in the first or 8 meV in the second, and that gain is counted. One that runs out of steps may have up to 50 meV left. The size correction (after Kumagai and Oba) uses a static permittivity of 17.2 to 18.6 by axis.", "VASP then ran DD-RSH-CAM on four of the defect's structures and on the perfect cell, with the atoms held. Those are the states that were stable in r²SCAN or might become so, and the hybrid hasn't tested any other charge. The valence-band top is the perfect cell's highest level, moved by r²SCAN's step from its k-point to the true top, and the gap of 0.9 eV is DD-RSH-CAM's by our DFT code. DD-RSH-CAM's share of exact exchange falls from 100% at short range to 8% at long range, which is the inverse of the crystal's electronic permittivity, and is half way between at 0.4 Å.", "A DX centre isn't ruled out, since the search has missed that deep state of charge −1 in other such donors. Only the nearest neighbours are listed, so longer bonds may be left out.", "A shallow level's depth isn't the hybrid's own, since the model takes its mass and permittivity from the study in r²SCAN."], "caution": "Some of these results are doubtful; see the notes after them.", "values": {"host_band_gap_eV": 0.93, "stable_charges": [1, 0], "further_charges_may_be_stable": true, "transition_levels": [{"charges": "+1/0", "above_valence_band_eV": 0.93, "below_conduction_band_eV": 0.0, "kind": "shallow donor"}]}, "structure": {"cell": {"a": 7.981, "c": 4.691}, "sites": [["Cd", "4a", 0, 0, 0], ["As", "8f", 0.4396, 0.25, 0.125]], "relaxed_in": "r²SCAN+rVV10", "starting_structure": "a calculated one from the Materials Project"}, "ground_state": {"method": "r²SCAN+rVV10", "program": "our DFT code", "energy_above_hull_meV_per_atom": 0, "magnetic_order": "none"}, "notes_on_the_results": {"notes": ["As the Fermi level rises through the gap, the defect's charge goes from +1 to 0. (+1/0) is shallow: no deeper state of its electron was found, and a hydrogen-like model with a calculated band mass of 0.23 free-electron masses binds it by under 0.01 eV. No negative state was found to be stable in the gap (though the crossing (+1/−1) lies only 0.20 eV inside the conduction band).", "Counting from the valence-band top, the study from r²SCAN+rVV10's energies, in HSE06's gap of 0.9 eV, has (+1/0) shallow, under 0.01 eV from the conduction-band bottom by a hydrogen-like model.", "At a charge of +1, it has 2 As at 1.87 Å, where As had 2 As at 2.44 Å and 2 Cd at 2.70 Å, and lies 0.5 Å off the site.", "At a charge of −1, DD-RSH-CAM leaves a force of 0.8 eV/Å, net of any in the perfect cell, on an atom of a localised state that misses being stable by 0.40 eV, so that state might gain up to some tenths of an eV by relaxing.", "The remaining notes are on the crystal's structure and ground state.", "At its size, the gap in r²SCAN+rVV10 is typically 20 to 40% too narrow, by our tests, and can be under half the real one."]}, "run_times": {"this_property": ["Our DFT code, r²SCAN DFPT permittivity and Born charges with their ground state (6 atoms, 160 k-points, 1,215-point k-mesh for the density and further k-points of its own for the field's response): 2.8 min on 4 vCPUs (AMD EPYC).", "Our DFT code, RPA@r²SCAN dielectric matrix at one q-point with its ground state (6 atoms, 3 k-points, 1,341 empty bands, 150 eV screening cutoff): 13 s on 16 vCPUs (AMD EPYC).", "Our DFT code, DD-RSH-CAM single point (6 atoms, 6×6×6 k-mesh): 61 s on 16 vCPUs (AMD EPYC).", "Our DFT code, DD-RSH-CAM's screened stand-in single point with band energies (6 atoms, 6×6×6 k-mesh, bands at 3 k-points): 95 s on 16 vCPUs (AMD EPYC).", "Our DFT code, r²SCAN single point, 2 runs (6 atoms): 3 s (81 k-points) and 14 s (256 k-points) on 4 vCPUs (AMD EPYC).", "Our DFT code, r²SCAN single point with band energies, 3 runs (6 atoms): from 12 s (160 k-points, bands at 6 k-points) to 20 s (160 k-points, bands at 84 k-points) on 4 vCPUs (AMD EPYC), summing to 46 s.", "Our DFT code, HSE06 single point with band energies (6 atoms, 6×6×6 k-mesh, bands at 3 k-points): 85 s on 16 vCPUs (AMD EPYC).", "Our DFT code, r²SCAN DFPT Γ-point phonons, permittivity and Born charges with their ground state (6 atoms, 160 k-points, 1,215-point k-mesh for the density and further k-points of its own for the field's response): 59 s on 16 vCPUs (AMD EPYC).", "pydefect, finite-size charge corrections, 11 runs: 2 to 3 s each on 4 vCPUs (Intel Xeon), summing to 24 s.", "Its runs, timed or not, include those on the perfect crystal, and the semilocal search for the defect's structures."]}}